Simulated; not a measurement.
{"formula": "Sr3MnO5", "space_group": "I4/mcm", "property": "band gap", "method": {"name": "HSE06, without phonons or spin–orbit coupling", "program": "dft", "known_error": "In our tests on 44 magnetic insulators of 3d metals, HSE06 missed the measured gap, mostly an edge of absorption, by 0.7 eV on average, and was usually too wide."}, "notes": ["HSE06's band edges were sought on its k-mesh, at points where the ground state's bands lie at or near their edges, and where its own levels pointed to a narrower gap. So a place that symmetry doesn't fix is usually taken from those bands, and is only rough.", "Excitations within a partly filled d shell can absorb light far below this gap.", "Coordinates of k are in the reciprocal axes of the conventional cell.", "The remaining notes are on the crystal's structure and ground state.", "r²SCAN+U can choose the wrong magnetic order, or give one to a crystal that really has none."], "values": {"band_gap_eV": 2.82, "gap_type": "indirect", "valence_top_at": "zone-boundary point k = (0.5, 0.5, 0.5)", "conduction_bottom_at": "near k = (0.3, 0.3, 0)", "least_direct_gap_eV": 2.88, "least_direct_gap_at": "near k = (0.5, 0.5, 0.33)", "sizes_of_the_largest_moments_within_atomic_spheres_μB": {"Mn": 2.32}}, "structure": {"cell": {"a": 6.804, "c": 11.475}, "sites": [["Sr", "4a", 0, 0, 0.25], ["Sr", "8h", 0.1761, 0.6761, 0], ["Mn", "4b", 0, 0.5, 0.25], ["O", "4c", 0, 0, 0], ["O", "16l", 0.1366, 0.6366, 0.3527]], "relaxed_in": "r²SCAN+U (U = 1.7 eV on Mn)", "starting_structure": "a guess, made by putting other elements into a known structure and scaling its cell"}, "ground_state": {"method": "r²SCAN+U", "program": "dft", "energy_above_hull_meV_per_atom": 130, "band_gap_eV": 1.49, "magnetic_order": "antiferromagnetic"}, "run_times": {"this_property": ["HSE06 single point with band energies (18 atoms, 3×3×3 k-mesh, bands at 7 k-points, spin-polarised): 79 s on 16 vCPUs (AMD EPYC)."]}}